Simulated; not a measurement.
{"pair": "Co–Sn", "atomic_numbers": [27, 50], "series": ["Short-range repulsion between Co and another atom", "Short-range repulsion between Sn and another atom"], "about": "The energy of two neutral atoms as they're pushed together, over that of the separate atoms in the same method. It sets how an ion scatters and slows in plasma etching, sputtering and implantation. Each value is that of the lowest electronic state found with the nuclei at rest. A real collision can be too fast to stay in that state, and can eject electrons, and in a solid the neighbours change the last few eV.", "method": "All-electron calculations in PySCF, spin-unrestricted, with scalar relativity (spin-free X2C), Gaussian nuclei, density fitting and no spin–orbit coupling. The basis is Dyall's uncontracted all-electron triple-zeta one, to which we added even-tempered diffuse functions, and d and f functions in its gaps. It has no counterpoise correction. Of the functionals, r²SCAN is the main one, and only ωB97M-V has a term for dispersion.", "search": "At each distance r²SCAN searched the spins and the numbers of filled σ, π, δ and φ orbitals, in the like double-zeta basis, with real orbitals and the symmetry C2v. It moved one electron at a time, tried the neighbouring distances' configurations and orbitals, and tried opposite spins on the two atoms. The other methods ranked up to twelve of its configurations within 2 eV of its lowest, in that basis. Its own lowest few and each of theirs were then run in the triple-zeta basis, where each method gives its lowest. They all start from r²SCAN's orbitals, so they can miss a state that it puts higher or lacks, as where Hartree–Fock would part the two spins further, or slide into another of the same symmetry. No solution's stability was tested, so one may be a saddle point, and too high. For each free atom, up to eight within 2 eV were run in every method. A d-block atom was also run from every high-spin filling of its s and d orbitals, and of their hybrids. Under about 100 eV, Hartree–Fock then made a like search of its own for the pair, and gives the lower of its two results. MP2 and CCSD(T) weren't run on that search's states.", "correlated_methods": "CCSD(T) is unrestricted MP2 in the triple-zeta basis, plus the difference between CCSD(T) and MP2 in the double-zeta one, without its highest empty orbitals. For the pair it's the lowest over the configurations that are lowest in r²SCAN, ωB97M-V or MP2. A run with an amplitude over 0.6 has broken down, and isn't counted, for the pair or for an atom. CCSD(T) also needs the same Hartree–Fock determinant in both bases. So under 100 eV it isn't given where a jump in the difference between their MP2 correlation energies suggests otherwise, as at about 0.2% of points. MP2 and CCSD(T) correlate the outer 23 of the 77 electrons, and are given only at distances where a gap still lies between those and the rest. In MP2 tests of four heavy pairs that freeze shallow shells, that raised the repulsion by up to 4% at 20 to 110 eV, and by up to 16% at a few eV.", "formulas": "ZBL, Kr–C and Molière aren't calculations of this pair. They're the general screened Coulomb formulas that simulators of sputtering and implantation use, with the last two on Firsov's screening length, as in SDTrimSP's manual (Mutzke et al., report IPP 2019-02).", "numerical_checks": "A sample of 89 pairs was searched again, about twice as widely. Atoms with open d shells are the hardest to search, and there is one such atom in 39 of those pairs, and two in 14. Of the sample's 1845 distances, the second search was over 0.05 eV lower at 5 (at worst by 0.08 eV, for Mg–La at 2.2 Å, or 4% of its energy of 2.11 eV), and the first at 4 (at worst by 0.12 eV, for Br–Zr at 2 Å, or 7.1% of its energy of -1.67 eV). At 24 test geometries of 12 pairs, a much finer grid, exact integrals on the same density, and dropping fewer nearly dependent functions each moved r²SCAN's repulsion by at most 0.004 eV, and at most 0.7%.", "lab_check": "This sort of pair hasn't been checked against measurements, which we have only for pairs of noble gases. Pairs of noble gases missed our check against 26 curves of 14 pairs, which were fitted to the scattering of fast beams between 1954 and 1974, and mostly come from one review (Leonas, Sov. Phys. Usp. 15, 266 (1973)). At the middles of those curves, from 0.4 to 78 eV, r²SCAN's closest approach is off by a mean 5.4% (the mark was 5%, the signed mean is +3.7% and the worst 13%), CCSD(T)'s by 5.4% and the ZBL formula's by 9.7%. In its changes between pairs, of a mean 0.61 Å, r²SCAN is off by 21% (the mark was a third), with the right sign in 219 of the 222 over 0.1 Å.", "doubts": ["CCSD(T) puts the free Co atom's configuration that is lowest in r²SCAN 0.7 eV over another. So the two methods' curves end in unlike atoms, and r²SCAN's last few eV are less sure, as are the formulas' errors against them.", "Some of these results are doubtful; see the notes after them."], "free_atoms_in_r²SCAN": {"Co": {"spin": 3, "highest_filled_level_eV": -4.22}, "Sn": {"spin": 2, "highest_filled_level_eV": -4.41}}, "energies_eV": [{"distance_Å": 0.3, "r²SCAN": 8479.0, "LDA": 8457.5, "PBE0": 8474.4, "ωB97M-V": 8479.2, "Hartree–Fock": 8489.8, "ZBL": 8628.8, "Kr–C": 8341.3, "Molière": 8761.7}, {"distance_Å": 0.35, "r²SCAN": 5715.4, "LDA": 5697.2, "PBE0": 5711.8, "ωB97M-V": 5716.1, "Hartree–Fock": 5725.2, "ZBL": 5805.8, "Kr–C": 5618.5, "Molière": 6161.1}, {"distance_Å": 0.4, "r²SCAN": 3985.4, "LDA": 3969.0, "PBE0": 3982.2, "ωB97M-V": 3986.3, "Hartree–Fock": 3994.9, "ZBL": 4041.6, "Kr–C": 3905.8, "Molière": 4470.2}, {"distance_Å": 0.45, "r²SCAN": 2876.4, "LDA": 2863.3, "PBE0": 2874.6, "ωB97M-V": 2878.0, "Hartree–Fock": 2886.5, "ZBL": 2891.3, "Kr–C": 2785.1, "Molière": 3316.8}, {"distance_Å": 0.5, "r²SCAN": 2077.3, "LDA": 2066.1, "PBE0": 2075.7, "ωB97M-V": 2078.6, "Hartree–Fock": 2085.5, "ZBL": 2114.9, "Kr–C": 2028.3, "Molière": 2502.0}, {"distance_Å": 0.6, "r²SCAN": 1098.4, "LDA": 1090.4, "PBE0": 1097.5, "ωB97M-V": 1099.8, "Hartree–Fock": 1105.6, "ZBL": 1192.2, "Kr–C": 1131.8, "Molière": 1474.2}, {"distance_Å": 0.7, "r²SCAN": 627.6, "LDA": 621.7, "PBE0": 627.6, "ωB97M-V": 629.4, "Hartree–Fock": 634.7, "MP2": 630.8, "CCSD(T)": 631.8, "ZBL": 708.2, "Kr–C": 665.6, "Molière": 896.9}, {"distance_Å": 0.8, "r²SCAN": 383.3, "LDA": 378.5, "PBE0": 383.6, "ωB97M-V": 385.2, "Hartree–Fock": 391.2, "MP2": 384.8, "CCSD(T)": 386.3, "ZBL": 437.3, "Kr–C": 407.0, "Molière": 557.8}, {"distance_Å": 0.9, "r²SCAN": 243.1, "LDA": 238.8, "PBE0": 243.5, "ωB97M-V": 244.8, "Hartree–Fock": 251.1, "MP2": 244.1, "CCSD(T)": 245.7, "ZBL": 278.4, "Kr–C": 256.2, "Molière": 352.6}, {"distance_Å": 1.0, "r²SCAN": 155.2, "LDA": 151.6, "PBE0": 155.8, "ωB97M-V": 156.8, "Hartree–Fock": 162.7, "MP2": 155.8, "CCSD(T)": 157.4, "ZBL": 181.7, "Kr–C": 164.8, "Molière": 225.7}, {"distance_Å": 1.1, "r²SCAN": 98.56, "LDA": 95.37, "PBE0": 99.24, "ωB97M-V": 100.0, "Hartree–Fock": 105.7, "MP2": 99.08, "CCSD(T)": 100.4, "ZBL": 121.2, "Kr–C": 107.8, "Molière": 146.0}, {"distance_Å": 1.2, "r²SCAN": 62.46, "LDA": 59.09, "PBE0": 63.33, "ωB97M-V": 63.94, "Hartree–Fock": 69.48, "MP2": 63.19, "CCSD(T)": 64.13, "ZBL": 82.37, "Kr–C": 71.4, "Molière": 95.18}, {"distance_Å": 1.3, "r²SCAN": 39.43, "LDA": 36.35, "PBE0": 40.4, "ωB97M-V": 40.91, "Hartree–Fock": 45.44, "MP2": 35.78, "CCSD(T)": 40.51, "ZBL": 56.97, "Kr–C": 47.77, "Molière": 62.5}, {"distance_Å": 1.4, "r²SCAN": 24.69, "LDA": 21.68, "PBE0": 25.81, "ωB97M-V": 26.3, "Hartree–Fock": 30.05, "MP2": 20.65, "CCSD(T)": 25.42, "ZBL": 40.03, "Kr–C": 32.22, "Molière": 41.28}, {"distance_Å": 1.5, "r²SCAN": 15.25, "LDA": 12.42, "PBE0": 16.29, "ωB97M-V": 16.68, "Hartree–Fock": 20.23, "MP2": 11.86, "CCSD(T)": 16.0, "ZBL": 28.53, "Kr–C": 21.87, "Molière": 27.41}, {"distance_Å": 1.6, "r²SCAN": 8.961, "LDA": 6.462, "PBE0": 9.768, "ωB97M-V": 10.15, "Hartree–Fock": 13.83, "MP2": 5.757, "CCSD(T)": 9.836, "ZBL": 20.61, "Kr–C": 14.93, "Molière": 18.28}, {"distance_Å": 1.8, "r²SCAN": 1.766, "LDA": -0.204, "PBE0": 2.567, "ωB97M-V": 2.924, "Hartree–Fock": 6.322, "MP2": 1.163, "CCSD(T)": 2.725, "ZBL": 11.14, "Kr–C": 7.045, "Molière": 8.221}, {"distance_Å": 2.0, "r²SCAN": -1.172, "LDA": -2.869, "PBE0": -0.419, "ωB97M-V": -0.035, "Hartree–Fock": 2.5, "MP2": 0.963, "CCSD(T)": -0.24, "ZBL": 6.265, "Kr–C": 3.369, "Molière": 3.744}, {"distance_Å": 2.2, "r²SCAN": -2.234, "LDA": -3.662, "PBE0": -1.546, "ωB97M-V": -1.115, "Hartree–Fock": 0.675, "MP2": -1.182, "CCSD(T)": -1.281, "ZBL": 3.634, "Kr–C": 1.629, "Molière": 1.722}], "closest_approach": {"about": "The turning point of a head-on collision with that energy in the centre-of-mass frame, by interpolating each method's energies.", "values": [{"energy_eV": 1, "distance_Å": {"r²SCAN": 1.837, "LDA": 1.747, "PBE0": 1.882, "ωB97M-V": 1.906, "Hartree–Fock": 2.146, "MP2": 1.976, "CCSD(T)": 1.892, "ZBL": 2.709, "Kr–C": 2.336, "Molière": 2.341}, "formulas'_errors_in_%_of_r²SCAN's_distance": {"ZBL": 47.4, "Kr–C": 27.1, "Molière": 27.4}, "of_the_methods_but_Hartree–Fock": {"spread_in_%_of_r²SCAN's_distance": 12.4, "against_ZBL": "all stop the atoms closer together"}}, {"energy_eV": 3, "distance_Å": {"r²SCAN": 1.75, "LDA": 1.682, "PBE0": 1.781, "ωB97M-V": 1.797, "Hartree–Fock": 1.965, "MP2": 1.677, "CCSD(T)": 1.788, "ZBL": 2.273, "Kr–C": 2.032, "Molière": 2.057}, "formulas'_errors_in_%_of_r²SCAN's_distance": {"ZBL": 29.9, "Kr–C": 16.1, "Molière": 17.5}, "of_the_methods_but_Hartree–Fock": {"spread_in_%_of_r²SCAN's_distance": 6.8, "against_ZBL": "all stop the atoms closer together"}}, {"energy_eV": 10, "distance_Å": {"r²SCAN": 1.581, "LDA": 1.536, "PBE0": 1.596, "ωB97M-V": 1.603, "Hartree–Fock": 1.685, "MP2": 1.525, "CCSD(T)": 1.597, "ZBL": 1.837, "Kr–C": 1.706, "Molière": 1.751}, "formulas'_errors_in_%_of_r²SCAN's_distance": {"ZBL": 16.2, "Kr–C": 7.9, "Molière": 10.8}, "of_the_methods_but_Hartree–Fock": {"spread_in_%_of_r²SCAN's_distance": 4.9, "against_ZBL": "all stop the atoms closer together"}}, {"energy_eV": 30, "distance_Å": {"r²SCAN": 1.359, "LDA": 1.338, "PBE0": 1.367, "ωB97M-V": 1.37, "Hartree–Fock": 1.4, "MP2": 1.332, "CCSD(T)": 1.364, "ZBL": 1.485, "Kr–C": 1.418, "Molière": 1.478}, "formulas'_errors_in_%_of_r²SCAN's_distance": {"ZBL": 9.3, "Kr–C": 4.4, "Molière": 8.8}, "of_the_methods_but_Hartree–Fock": {"spread_in_%_of_r²SCAN's_distance": 2.8, "against_ZBL": "all stop the atoms closer together"}}, {"energy_eV": 100, "distance_Å": {"r²SCAN": 1.097, "LDA": 1.09, "PBE0": 1.098, "ωB97M-V": 1.1, "Hartree–Fock": 1.113, "MP2": 1.098, "CCSD(T)": 1.101, "ZBL": 1.149, "Kr–C": 1.118, "Molière": 1.188}, "formulas'_errors_in_%_of_r²SCAN's_distance": {"ZBL": 4.8, "Kr–C": 1.9, "Molière": 8.3}, "of_the_methods_but_Hartree–Fock": {"spread_in_%_of_r²SCAN's_distance": 1.0, "against_ZBL": "all stop the atoms closer together"}}, {"energy_eV": 300, "distance_Å": {"r²SCAN": 0.853, "LDA": 0.85, "PBE0": 0.854, "ωB97M-V": 0.855, "Hartree–Fock": 0.859, "MP2": 0.854, "CCSD(T)": 0.855, "ZBL": 0.883, "Kr–C": 0.865, "Molière": 0.936}, "formulas'_errors_in_%_of_r²SCAN's_distance": {"ZBL": 3.5, "Kr–C": 1.4, "Molière": 9.7}, "of_the_methods_but_Hartree–Fock": {"spread_in_%_of_r²SCAN's_distance": 0.6, "against_ZBL": "all stop the atoms closer together"}}, {"energy_eV": 1000, "distance_Å": {"r²SCAN": 0.616, "LDA": 0.615, "PBE0": 0.616, "ωB97M-V": 0.616, "Hartree–Fock": 0.617, "ZBL": 0.633, "Kr–C": 0.623, "Molière": 0.678}, "formulas'_errors_in_%_of_r²SCAN's_distance": {"ZBL": 2.7, "Kr–C": 1.1, "Molière": 10.0}, "of_the_methods_but_Hartree–Fock": {"spread_in_%_of_r²SCAN's_distance": 0.3, "against_ZBL": "all stop the atoms closer together"}}, {"energy_eV": 3000, "distance_Å": {"r²SCAN": 0.4435, "LDA": 0.4428, "PBE0": 0.4434, "ωB97M-V": 0.4436, "Hartree–Fock": 0.444, "ZBL": 0.4443, "Kr–C": 0.4387, "Molière": 0.4675}, "formulas'_errors_in_%_of_r²SCAN's_distance": {"ZBL": 0.2, "Kr–C": -1.1, "Molière": 5.4}, "of_the_methods_but_Hartree–Fock": {"spread_in_%_of_r²SCAN's_distance": 0.2, "against_ZBL": "all stop the atoms closer together"}}]}, "momentum_transfer_cross_section": {"about": "The classical scattering integral of 1 − cos θ over the impact area, at that energy in the centre-of-mass frame, by our own quadrature. A calculated curve counts only where it's positive, so the pair's attraction is left out. The nuclear stopping is the energy that the moving atom loses to one at rest, integrated over the impact area, and so is that area times half its loss in a head-on collision. It's for the elements' mean masses, and leaves out electronic stopping.", "values": [{"energy_eV": 100, "area_Å²": {"r²SCAN": 4.36, "LDA": 4.29, "PBE0": 4.38, "ωB97M-V": 4.39, "MP2": 4.34, "CCSD(T)": 4.39, "ZBL": 4.84, "Kr–C": 4.55, "Molière": 5.07}, "formulas'_errors_in_%_of_r²SCAN's_area": {"ZBL": 11.1, "Kr–C": 4.4, "Molière": 16.2}, "nuclear_stopping": {"Co on Sn": {"energy_in_the_laboratory_eV": 150, "eV_Å²": {"r²SCAN": 289.0, "ZBL": 321.0}}, "Sn on Co": {"energy_in_the_laboratory_eV": 301, "eV_Å²": {"r²SCAN": 582.0, "ZBL": 647.0}}}}, {"energy_eV": 300, "area_Å²": {"r²SCAN": 2.75, "LDA": 2.73, "PBE0": 2.75, "ωB97M-V": 2.76, "MP2": 2.77, "CCSD(T)": 2.76, "ZBL": 2.93, "Kr–C": 2.81, "Molière": 3.25}, "formulas'_errors_in_%_of_r²SCAN's_area": {"ZBL": 6.6, "Kr–C": 2.1, "Molière": 18.0}, "nuclear_stopping": {"Co on Sn": {"energy_in_the_laboratory_eV": 449, "eV_Å²": {"r²SCAN": 547.0, "ZBL": 583.0}}, "Sn on Co": {"energy_in_the_laboratory_eV": 904, "eV_Å²": {"r²SCAN": 1100.0, "ZBL": 1180.0}}}}, {"energy_eV": 1000, "area_Å²": {"r²SCAN": 1.47, "LDA": 1.47, "PBE0": 1.47, "ωB97M-V": 1.47, "ZBL": 1.56, "Kr–C": 1.51, "Molière": 1.79}, "formulas'_errors_in_%_of_r²SCAN's_area": {"ZBL": 6.2, "Kr–C": 2.7, "Molière": 21.8}, "nuclear_stopping": {"Co on Sn": {"energy_in_the_laboratory_eV": 1496, "eV_Å²": {"r²SCAN": 977.0, "ZBL": 1040.0}}, "Sn on Co": {"energy_in_the_laboratory_eV": 3014, "eV_Å²": {"r²SCAN": 1970.0, "ZBL": 2090.0}}}}, {"energy_eV": 3000, "area_Å²": {"r²SCAN": 0.788, "LDA": 0.786, "PBE0": 0.788, "ωB97M-V": 0.789, "ZBL": 0.805, "Kr–C": 0.783, "Molière": 0.914}, "formulas'_errors_in_%_of_r²SCAN's_area": {"ZBL": 2.1, "Kr–C": -0.6, "Molière": 16.0}, "nuclear_stopping": {"Co on Sn": {"energy_in_the_laboratory_eV": 4489, "eV_Å²": {"r²SCAN": 1570.0, "ZBL": 1600.0}}, "Sn on Co": {"energy_in_the_laboratory_eV": 9043, "eV_Å²": {"r²SCAN": 3160.0, "ZBL": 3230.0}}}}]}, "electronic_states": {"about": "In r²SCAN. The screening is the energy as a share of the bare nuclei's repulsion. The spin is the excess of electrons with one spin over those with the other, or 2S. Where S² is well over S(S + 1), the determinant mixes several spin states, and its spin needn't be the true ground state's. Other methods' spins are given where their lowest configuration's differs. A dipole is positive if the second atom's end is. The next configuration's energy is over the lowest's, and is given only where one that was run lies within 1 eV. It has to differ in its numbers of σ, π, δ or φ electrons, or of doubly filled orbitals.", "values": [{"distance_Å": 0.3, "screening": 0.131, "electrons": "30 σ, 32 π, 12 δ, 3 φ", "spin": 1, "S²": 0.75, "highest_filled_level_eV": -4.2, "dipole_D": 1.79, "starts_tried": 16}, {"distance_Å": 0.35, "screening": 0.103, "electrons": "30 σ, 34 π, 12 δ, 1 φ", "spin": 3, "S²": 3.78, "highest_filled_level_eV": -4.19, "dipole_D": 0.84, "starts_tried": 17}, {"distance_Å": 0.4, "screening": 0.082, "electrons": "30 σ, 35 π, 12 δ", "spin": 1, "S²": 0.78, "highest_filled_level_eV": -5.82, "dipole_D": 1.77, "starts_tried": 13}, {"distance_Å": 0.45, "screening": 0.0666, "electrons": "31 σ, 34 π, 12 δ", "spin": 3, "S²": 3.75, "highest_filled_level_eV": -5.82, "dipole_D": 2.11, "next_configuration_eV": 0.74, "starts_tried": 13}, {"distance_Å": 0.5, "screening": 0.0534, "electrons": "31 σ, 34 π, 12 δ", "spin": 3, "S²": 3.76, "highest_filled_level_eV": -5.26, "dipole_D": -1.05, "spin_in_other_methods": {"LDA": 1, "PBE0": 1, "ωB97M-V": 1}, "next_configuration_eV": 0.2, "starts_tried": 12}, {"distance_Å": 0.6, "screening": 0.0339, "electrons": "32 σ, 33 π, 12 δ", "spin": 1, "S²": 0.76, "highest_filled_level_eV": -4.67, "dipole_D": 0.29, "spin_in_other_methods": {"Hartree–Fock": 3}, "next_configuration_eV": 0.44, "starts_tried": 9}, {"distance_Å": 0.7, "screening": 0.0226, "electrons": "31 σ, 34 π, 12 δ", "spin": 3, "S²": 3.76, "highest_filled_level_eV": -4.94, "dipole_D": -1.34, "spin_in_other_methods": {"LDA": 1, "ωB97M-V": 1, "MP2": 1, "CCSD(T)": 1}, "next_configuration_eV": 0.26, "starts_tried": 11}, {"distance_Å": 0.8, "screening": 0.0158, "electrons": "31 σ, 34 π, 12 δ", "spin": 3, "S²": 3.76, "highest_filled_level_eV": -5.77, "dipole_D": -0.21, "starts_tried": 11}, {"distance_Å": 0.9, "screening": 0.0113, "electrons": "31 σ, 34 π, 12 δ", "spin": 3, "S²": 3.76, "highest_filled_level_eV": -5.22, "dipole_D": 0.41, "next_configuration_eV": 0.25, "starts_tried": 14}, {"distance_Å": 1.0, "screening": 0.00798, "electrons": "31 σ, 34 π, 12 δ", "spin": 3, "S²": 3.77, "highest_filled_level_eV": -5.3, "dipole_D": -0.26, "next_configuration_eV": 0.67, "starts_tried": 13}, {"distance_Å": 1.1, "screening": 0.00558, "electrons": "31 σ, 34 π, 12 δ", "spin": 3, "S²": 3.77, "highest_filled_level_eV": -5.45, "dipole_D": -0.87, "next_configuration_eV": 0.84, "starts_tried": 16}, {"distance_Å": 1.2, "screening": 0.00386, "electrons": "32 σ, 33 π, 12 δ", "spin": 1, "S²": 0.83, "highest_filled_level_eV": -4.23, "dipole_D": -0.88, "spin_in_other_methods": {"PBE0": 3, "ωB97M-V": 3, "Hartree–Fock": 3, "MP2": 3, "CCSD(T)": 3}, "next_configuration_eV": 0.18, "starts_tried": 37}, {"distance_Å": 1.3, "screening": 0.00264, "electrons": "32 σ, 33 π, 12 δ", "spin": 1, "S²": 0.97, "highest_filled_level_eV": -3.84, "dipole_D": -0.57, "spin_in_other_methods": {"Hartree–Fock": 5}, "next_configuration_eV": 0.17, "starts_tried": 41}, {"distance_Å": 1.4, "screening": 0.00178, "electrons": "33 σ, 32 π, 12 δ", "spin": 1, "S²": 0.77, "highest_filled_level_eV": -4.09, "dipole_D": 0.66, "spin_in_other_methods": {"Hartree–Fock": 5}, "next_configuration_eV": 0.38, "starts_tried": 30}, {"distance_Å": 1.5, "screening": 0.00118, "electrons": "33 σ, 32 π, 12 δ", "spin": 1, "S²": 0.76, "highest_filled_level_eV": -3.95, "dipole_D": 0.19, "spin_in_other_methods": {"PBE0": 3, "Hartree–Fock": 5}, "next_configuration_eV": 0.2, "starts_tried": 38}, {"distance_Å": 1.6, "screening": 0.000738, "electrons": "34 σ, 32 π, 11 δ", "spin": 1, "S²": 0.88, "highest_filled_level_eV": -4.36, "dipole_D": -0.21, "spin_in_other_methods": {"Hartree–Fock": 5}, "next_configuration_eV": 0.19, "starts_tried": 44}, {"distance_Å": 1.8, "screening": 0.000164, "electrons": "34 σ, 32 π, 11 δ", "spin": 1, "S²": 1.07, "highest_filled_level_eV": -4.68, "dipole_D": -0.56, "spin_in_other_methods": {"MP2": 3}, "next_configuration_eV": 0.64, "starts_tried": 30}, {"distance_Å": 2.0, "screening": -0.000121, "electrons": "34 σ, 32 π, 11 δ", "spin": 1, "S²": 1.39, "highest_filled_level_eV": -4.8, "dipole_D": -0.71, "next_configuration_eV": 0.6, "starts_tried": 32}, {"distance_Å": 2.2, "screening": -0.000253, "electrons": "34 σ, 32 π, 11 δ", "spin": 1, "S²": 1.7, "highest_filled_level_eV": -4.86, "dipole_D": -0.81, "spin_in_other_methods": {"MP2": 3}, "next_configuration_eV": 0.41, "starts_tried": 32}]}, "convergence_with_the_basis": [{"distance_Å": 0.45, "r²SCAN_eV": {"double_zeta": 2920.2, "triple_zeta": 2876.4, "quadruple_zeta": 2867.1}, "triple_over_quadruple_in_%": 0.3}, {"distance_Å": 0.9, "r²SCAN_eV": {"double_zeta": 247.4, "triple_zeta": 243.1, "quadruple_zeta": 242.5}, "triple_over_quadruple_in_%": 0.3}, {"distance_Å": 1.4, "r²SCAN_eV": {"double_zeta": 25.05, "triple_zeta": 24.69, "quadruple_zeta": 24.64}, "triple_over_quadruple_in_%": 0.2}, {"distance_Å": 1.8, "r²SCAN_eV": {"double_zeta": 1.851, "triple_zeta": 1.766, "quadruple_zeta": 1.772}, "triple_over_quadruple_in_%": -0.3}], "against_VASP": {"about": "How close VASP's PAW files can come. These are other runs than those above: r²SCAN without spin and with Fermi smearing of 0.3 eV, for the pair and its atoms, so that both codes treat spin and occupations alike. The values are free energies. VASP had its PBE-made files, a cubic box of 11 Å and the stated cutoff. Its error is against PySCF with all electrons, and includes those of its frozen cores, its overlapping spheres, its cutoff and its box, and that of PySCF's basis. The box's reached 3.5% in tests with Cs, at 3 eV. VASP's error is given as a percentage only where the all-electron repulsion is over 3 eV. A null is a run that didn't converge or finish, as VASP's may not where its spheres overlap far.", "values": [{"distance_Å": 1.0, "all_electrons_eV": 153.9, "VASP_eV": {"Co and Sn at 400 eV": 25.67, "Co_pv and Sn_d at 400 eV": 44.03, "Co_sv_GW and Sn_sv_GW at 900 eV": 159.6}, "error_in_%": {"Co and Sn at 400 eV": -83.3, "Co_pv and Sn_d at 400 eV": -71.4, "Co_sv_GW and Sn_sv_GW at 900 eV": 3.7}}, {"distance_Å": 1.1, "all_electrons_eV": 97.4, "VASP_eV": {"Co and Sn at 400 eV": 13.98, "Co_pv and Sn_d at 400 eV": 26.03, "Co_sv_GW and Sn_sv_GW at 900 eV": 95.92}, "error_in_%": {"Co and Sn at 400 eV": -85.7, "Co_pv and Sn_d at 400 eV": -73.3, "Co_sv_GW and Sn_sv_GW at 900 eV": -1.5}}, {"distance_Å": 1.2, "all_electrons_eV": 60.66, "VASP_eV": {"Co and Sn at 400 eV": 8.0, "Co_pv and Sn_d at 400 eV": 19.5, "Co_sv_GW and Sn_sv_GW at 900 eV": 59.52}, "error_in_%": {"Co and Sn at 400 eV": -86.8, "Co_pv and Sn_d at 400 eV": -67.8, "Co_sv_GW and Sn_sv_GW at 900 eV": -1.9}}, {"distance_Å": 1.3, "all_electrons_eV": 37.57, "VASP_eV": {"Co and Sn at 400 eV": 5.23, "Co_pv and Sn_d at 400 eV": 16.49, "Co_sv_GW and Sn_sv_GW at 900 eV": 37.16}, "error_in_%": {"Co and Sn at 400 eV": -86.1, "Co_pv and Sn_d at 400 eV": -56.1, "Co_sv_GW and Sn_sv_GW at 900 eV": -1.1}}, {"distance_Å": 1.4, "all_electrons_eV": 22.97, "VASP_eV": {"Co and Sn at 400 eV": 3.861, "Co_pv and Sn_d at 400 eV": 13.62, "Co_sv_GW and Sn_sv_GW at 900 eV": 22.83}, "error_in_%": {"Co and Sn at 400 eV": -83.2, "Co_pv and Sn_d at 400 eV": -40.7, "Co_sv_GW and Sn_sv_GW at 900 eV": -0.6}}, {"distance_Å": 1.5, "all_electrons_eV": 13.49, "VASP_eV": {"Co and Sn at 400 eV": 2.788, "Co_pv and Sn_d at 400 eV": 10.17, "Co_sv_GW and Sn_sv_GW at 900 eV": 13.45}, "error_in_%": {"Co and Sn at 400 eV": -79.3, "Co_pv and Sn_d at 400 eV": -24.6, "Co_sv_GW and Sn_sv_GW at 900 eV": -0.3}}, {"distance_Å": 1.6, "all_electrons_eV": 7.244, "VASP_eV": {"Co and Sn at 400 eV": 1.603, "Co_pv and Sn_d at 400 eV": 6.551, "Co_sv_GW and Sn_sv_GW at 900 eV": 7.253}, "error_in_%": {"Co and Sn at 400 eV": -77.9, "Co_pv and Sn_d at 400 eV": -9.6, "Co_sv_GW and Sn_sv_GW at 900 eV": 0.1}}, {"distance_Å": 1.8, "all_electrons_eV": 0.509, "VASP_eV": {"Co and Sn at 400 eV": -0.748, "Co_pv and Sn_d at 400 eV": 0.766, "Co_sv_GW and Sn_sv_GW at 900 eV": 0.522}}, {"distance_Å": 2.0, "all_electrons_eV": -2.163, "VASP_eV": {"Co and Sn at 400 eV": -2.351, "Co_pv and Sn_d at 400 eV": -2.082, "Co_sv_GW and Sn_sv_GW at 900 eV": -2.157}}, {"distance_Å": 2.2, "all_electrons_eV": -3.001, "VASP_eV": {"Co and Sn at 400 eV": -3.031, "Co_pv and Sn_d at 400 eV": -2.974, "Co_sv_GW and Sn_sv_GW at 900 eV": -2.996}}]}, "notes_on_the_results": {"doubts": ["At 1.2, 1.8, 2, 2.2 Å a coupled-cluster amplitude is over 0.25, so one determinant describes the pair poorly, and MP2 and CCSD(T) are less sure there.", "At 1.3, 1.4, 1.5, 1.6, 1.8 Å MP2 is over 1.5 eV and over 10% from CCSD(T), so its second order isn't enough there."]}, "run_times": ["a free atom's levels in PySCF, in r²SCAN and then Hartree–Fock, to choose its frozen core, 2 runs (1 atoms): 7 to 9 s each on 16 vCPUs (AMD EPYC).", "all-electron runs of a free atom in PySCF: a search of its configurations in r²SCAN, and then LDA, PBE0, ωB97M-V, Hartree–Fock, MP2 and CCSD(T), 2 runs (1 atoms): 31 to 96 s each on 16 vCPUs (AMD EPYC, Intel Xeon).", "all-electron runs of the pair at each distance in PySCF: a search of its configurations in r²SCAN, and then LDA, PBE0, ωB97M-V, Hartree–Fock, MP2 and CCSD(T) (2 atoms): 3,988 s on 32 vCPUs (AMD EPYC).", "a search of the pair's configurations, in all-electron Hartree–Fock in PySCF (2 atoms): 3,500 s on 16 vCPUs (AMD EPYC).", "all-electron runs of a free atom in PySCF, from each high-spin filling of its s and d orbitals: r²SCAN, LDA, PBE0, ωB97M-V, Hartree–Fock, MP2 and CCSD(T) (1 atoms): 125 s on 16 vCPUs (AMD EPYC).", "all-electron r²SCAN single points without spin in PySCF, of the pair and its atoms (2 atoms): 233 s on 16 vCPUs (AMD EPYC)."]}